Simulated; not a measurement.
{"formula": "Ce2Sm2C2Br2Cl3", "space_group": "C2/m", "property": "magnetic ground state among collinear orders", "method": {"name": "r²SCAN+rVV10", "program": "our DFT code", "known_error": "On compounds of Ce, Yb and the actinides in our tests, it told rightly whether a magnet has a net moment or is an antiferromagnet in 29 of 41, and gave moments to 30 of 43 that have no magnetic order. Its competing phases and elements may have used any of our builds. Put on one zero, their energies agreed within 0.13 meV per atom in nine of ten, but about one magnetic run in fifty ended in another state."}, "notes": ["The moments are spins alone, and a site's is that within a sphere whose radius is about 0.4 of its atom's shortest bond.", "The polarisation is averaged over about 0.1 eV.", "Sm is calculated as trivalent, with its 4f electrons held in the core, so their moment and levels are left out. Its PAW file is pslibrary's, regenerated with an added f projector that was set by agreement with VASP.", "r²SCAN+rVV10 can give a metal moments that are too large, or that the real one lacks, and can choose the wrong order.", "The moment on Ce is the spin alone, without the orbital moment, which opposes the spin and is usually larger."], "caution": "Some of these results are doubtful; see the notes after them.", "values": {"magnetic_order_without_the_4f_moments_of_Sm": "ferromagnetic", "kind_of_order_is_decided_in_this_method": false, "net_moment_without_the_4f_moments_of_Sm_μB_per_formula_unit": 2.1, "magnetisation_without_the_4f_moments_of_Sm_T": 0.089, "site_moments_without_the_4f_moments_of_Sm_μB": {"Ce": 0.97}, "spin_polarisation_at_fermi_level_percent_without_the_4f_moments_of_Sm": 8, "list_of_orders": [{"order": "spins opposed in none of the Ce–Ce pairs at 3.32 Å, all at 3.87 Å, none at 4.53 Å, all at 5.96 Å and half at 9.28 Å", "energy_meV_per_magnetic_atom": -7.1}, {"order": "spins opposed in none of the Ce–Ce pairs at 3.32 Å, all at 3.87 Å, all at 4.53 Å, none at 5.96 Å and half at 9.28 Å", "energy_meV_per_magnetic_atom": -5.4}, {"order": "parallel spins", "energy_meV_per_magnetic_atom": 0}, {"order": "spins opposed in all of the Ce–Ce pairs at 3.32 Å, all at 3.87 Å, none at 4.53 Å, all at 5.96 Å and half at 9.28 Å", "energy_meV_per_magnetic_atom": 0.5}]}, "structure": {"cell": {"a": 18.96, "b": 3.872, "c": 7.846, "beta": 106.66}, "sites": [["Ce", "4i", 0.4962, 0, 0.2851], ["Sm", "4i", 0.1609, 0, 0.6111], ["C", "4i", 0.0385, 0, 0.5253], ["Br", "4i", 0.3327, 0, 0.6715], ["Cl", "2a", 0, 0, 0], ["Cl", "4i", 0.3329, 0, 0.1326]], "relaxed_in": "r²SCAN+rVV10", "starting_structure": "a calculated one from the Open Quantum Materials Database"}, "ground_state": {"method": "r²SCAN+rVV10", "program": "our DFT code", "energy_above_hull_meV_per_atom": 5}, "notes_on_the_results": {"notes": ["By their coarse meshes of k-points, the list's energies can be several meV off.", "r²SCAN leaves the 4f electron of trivalent Ce at the Fermi level, which can make an insulator a metal. A partly filled 4f shell has several states in r²SCAN, and a calculation can end in one that is up to 0.1 eV per atom above the lowest. Sm is really divalent in salts such as its diiodide, but is held trivalent here. This crystal's salt-forming anions can't take three electrons from each Sm, so it may really hold Sm²⁺, with another gap, volume and energy, or lie above a mixture that does.", "The magnetic order is undecided, since the lowest states are too close to rank with confidence. One of them has opposed spins and no net moment, and the values are for another. The pairs that Cl bridges at over 140° are Ce–Cl–Ce at 5.95 Å (180°).", "This is the lowest state found from 14 collinear starts. The list's distances and energies, per Ce, are from rougher runs with fewer k-points, on the structure to which parallel spins first relaxed. With the two compared states relaxed and with the full k-points, the best other state lies 1.0 meV per Ce higher. The list leaves out further states, from +0.9 up.", "Parallel spins gain 10.3 meV per Ce by a distortion that changes the crystal's symmetry, to which an opposed order led, and the comparison allows for that. Much of that gain may come from another filling of the f orbitals, and not from the atoms' moves."]}}